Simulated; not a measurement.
{"formula": "Cu2GaAlTe4", "space_group": "I-42m", "property": "phonon spectrum", "method": {"name": "harmonic phonons by finite displacements in r²SCAN+rVV10", "program": "The DFT code for the forces and phonopy 4.13 for the interpolation, with our own scripts for the force constants and sums", "known_error": "In our tests of r²SCAN on insulators without moments, the highest optical frequency at Γ, without any longitudinal shift, was typically 1.3% from the measured one (91 crystals) and the entropy at 298 K 1.2% (62), with nine in ten within about 6 and 4%, but one soft polar mode was 30% too low."}, "notes": ["The force constants are from frozen waves at 4 distinct wavevectors, on a superlattice that is at least 11 Å across.", "The LO–TO splitting is from Born charges and ε∞ found by perturbation theory with r²SCAN.", "The optical frequencies at Γ are without the shift of the longitudinal modes.", "The sums over the modes are given whether or not the crystal survives to each temperature, and leave out anharmonicity and thermal expansion.", "An instability between the calculated wavevectors could be missed, as could a weak one to a uniform strain.", "The Debye temperature is that of a Debye spectrum with the same mean frequency, and can lie far from the usual one, which rests on the sound waves.", "The dispersion's lines are in the reciprocal axes of the conventional cell, and run from Γ up to the wave that doubles the primitive cell. A point with * is interpolated, which is least sure for the lowest branches, and can make a real mode imaginary. At ζ = 0 the longitudinal modes have their shift for that direction.", "Wavevectors q are in the reciprocal axes of the conventional cell.", "The values leave out spin–orbit coupling.", "The remaining notes are on the crystal's structure and ground state.", "r²SCAN+rVV10 puts Cu's and Ag's filled d levels too high, so such a compound's gap is typically 0.6 to 1.1 eV too narrow, and can close.", "With spin–orbit coupling a gap in r²SCAN+rVV10 is usually too narrow, so it needn't be nearer the real one than the gap without."], "values": {"has_imaginary_modes": false, "highest_frequency_cm-1": 333, "optical_frequencies_at_gamma_cm-1": [58, 58, 69, 84, 84, 85, 135, 139, 150, 152, 160, 160, 179, 179, 183, 194, 194, 209, 293, 293, 326], "highest_longitudinal_frequency_at_gamma_cm-1": 333, "frequencies_at_zone_boundary_cm-1": {"q = (1/2, 1/2, 0)": [39, 46, 46, 46, 48, 58, 76, 80, 117, 123, 138, 139, 164, 166, 171, 176, 178, 180, 195, 196, 216, 294, 302, 327], "q = (0, 0, 1)": [47, 47, 53, 55, 55, 64, 69, 69, 96, 99, 149, 154, 165, 165, 166, 178, 179, 179, 195, 195, 209, 298, 298, 333], "q = (1/2, 0, 1/2)": [50, 55, 59, 60, 70, 71, 84, 86, 104, 106, 130, 133, 157, 158, 175, 175, 183, 183, 198, 201, 203, 296, 302, 310]}, "dispersion_cm-1": {"(ζ, 0, 0)": {"ζ = 0": [0, 0, 0, 58, 58, 69, 84, 84, 85, 135, 139, 150, 152, 160, 161, 179, 180, 183, 194, 202, 209, 293, 304, 326], "ζ = 1/4*": [30, 36, 50, 64, 68, 68, 70, 82, 89, 130, 133, 144, 152, 161, 165, 179, 181, 184, 196, 203, 206, 294, 304, 318], "ζ = 1/2*": [50, 54, 57, 57, 73, 79, 79, 85, 98, 118, 118, 137, 155, 161, 172, 178, 181, 183, 198, 202, 202, 296, 303, 309], "ζ = 3/4*": [49, 53, 55, 61, 64, 67, 74, 75, 102, 104, 134, 144, 162, 164, 174, 177, 178, 181, 197, 199, 206, 297, 300, 322], "ζ = 1": [47, 47, 53, 55, 55, 64, 69, 69, 96, 99, 149, 154, 165, 165, 166, 178, 179, 179, 195, 195, 209, 298, 298, 333]}, "(ζ, ζ, 0)": {"ζ = 0": [0, 0, 0, 58, 58, 69, 84, 84, 85, 135, 139, 150, 152, 160, 161, 179, 180, 183, 194, 202, 209, 293, 304, 326], "ζ = 1/8*": [17, 24, 40, 59, 67, 67, 75, 82, 88, 133, 137, 147, 152, 161, 162, 179, 180, 183, 194, 203, 208, 294, 304, 322], "ζ = 1/4*": [31, 47, 58, 62, 62, 71, 72, 78, 87, 133, 135, 139, 154, 163, 165, 179, 180, 183, 195, 203, 207, 297, 301, 318], "ζ = 3/8*": [41, 49, 51, 53, 59, 61, 66, 82, 103, 131, 136, 137, 160, 165, 169, 178, 178, 181, 196, 198, 212, 297, 301, 322], "ζ = 1/2": [39, 46, 46, 46, 48, 58, 76, 80, 117, 123, 138, 139, 164, 166, 171, 176, 178, 180, 195, 196, 216, 294, 302, 327]}, "(0, 0, ζ)": {"ζ = 0": [0, 0, 0, 58, 58, 69, 84, 84, 85, 135, 139, 150, 153, 160, 160, 179, 179, 183, 194, 194, 212, 293, 293, 334], "ζ = 1/4*": [16, 16, 26, 58, 58, 67, 82, 82, 82, 138, 142, 143, 158, 161, 161, 179, 179, 183, 194, 194, 212, 293, 293, 333], "ζ = 1/2*": [30, 30, 52, 58, 58, 61, 75, 76, 76, 130, 143, 147, 163, 163, 163, 179, 179, 181, 195, 195, 211, 295, 295, 333], "ζ = 3/4*": [41, 41, 56, 57, 57, 66, 71, 71, 77, 115, 147, 152, 164, 164, 165, 179, 179, 179, 195, 195, 209, 297, 297, 333], "ζ = 1": [47, 47, 53, 55, 55, 64, 69, 69, 96, 99, 149, 154, 165, 165, 166, 178, 179, 179, 195, 195, 209, 298, 298, 333]}}, "density_of_states": {"bin_width_cm-1": 20, "percent_of_modes": [0, 2, 13, 15, 4, 3, 10, 4, 17, 12, 6, 0, 0, 0, 5, 5, 2]}, "mean_frequency_cm-1": 147, "mean_frequency_by_element_cm-1": {"Cu": 131, "Ga": 160, "Al": 277, "Te": 119}, "debye_temperature_of_the_mean_frequency_K": 282, "widest_gap_cm-1": 77, "branch_groups": [{"branches": 18, "range_cm-1": [0, 184], "kinetic_energy_percent": {"Te": 59, "Cu": 33}}, {"branches": 3, "range_cm-1": [194, 216], "kinetic_energy_percent": {"Ga": 65, "Te": 34}}, {"branches": 3, "range_cm-1": [293, 333], "kinetic_energy_percent": {"Al": 87, "Te": 12}}], "zero_point_energy_meV_per_atom": 27.3, "vibrational_free_energy_meV_per_atom": {"50 K": 26, "100 K": 21, "200 K": -3, "298 K": -37, "600 K": -187, "1000 K": -444}, "vibrational_entropy_J_per_K_mol_atoms": {"50 K": 5.9, "100 K": 15.2, "200 K": 29.1, "298 K": 38.3, "600 K": 55.3, "1000 K": 67.9}, "isochoric_heat_capacity_J_per_K_mol_atoms": {"50 K": 9.6, "100 K": 17.2, "200 K": 22.3, "298 K": 23.7, "600 K": 24.6, "1000 K": 24.8}, "isochoric_specific_heat_at_298_K_J_per_g_K": 0.258, "mean_on_site_force_constant_N_per_m": {"Cu": 75, "Ga": 122, "Al": 131, "Te": 135}, "rms_displacement_along_one_axis_at_298_K_Å": {"Cu": 0.125, "Ga": 0.107, "Al": 0.106, "Te": 0.101}, "rms_displacement_along_one_axis_at_0_K_Å": {"Cu": 0.051, "Ga": 0.045, "Al": 0.054, "Te": 0.039}, "rms_displacement_by_axis_at_298_K_Å": {"Cu": {"c": 0.128, "perpendicular to c": 0.124}, "Ga": {"c": 0.105, "perpendicular to c": 0.107}, "Al": {"c": 0.106, "perpendicular to c": 0.105}, "Te": {"c": 0.098, "perpendicular to c": 0.102}}}, "structure": {"cell": {"a": 5.981, "c": 12.055}, "sites": [["Cu", "4d", 0, 0.5, 0.25], ["Ga", "2a", 0, 0, 0], ["Al", "2b", 0, 0, 0.5], ["Te", "8i", 0.2496, 0.2496, 0.3683]], "relaxed_in": "r²SCAN+rVV10", "starting_structure": "a calculated one from the Alexandria database"}, "ground_state": {"method": "r²SCAN+rVV10", "program": "dft", "energy_above_hull_meV_per_atom": 9, "magnetic_order": "none"}, "notes_on_the_results": {"notes": ["The zone's boundary is listed only where a wave doubles the cell. The softest mode there has 61% of its kinetic energy on Te and 39% on Cu, and moves the atoms mostly perpendicular to c. Cu moves furthest."]}, "run_times": {"this_property": ["r²SCAN+rVV10 single point (8 atoms, 256 k-points): 28 s on 4 vCPUs (AMD EPYC).", "r²SCAN+rVV10 single point, 34 runs: from 14 s (8 atoms, 256 k-points) to 44 s (16 atoms, 128 k-points) on 16 vCPUs (AMD EPYC), summing to 17 min.", "r²SCAN DFPT permittivity and Born charges with their ground state (8 atoms, 200 k-points, further k-points of its own for the field's response): 47 s on 16 vCPUs (AMD EPYC).", "phonopy, phonon spectrum and thermal properties from given force constants (8 atoms): 2 s on 4 vCPUs (Intel Xeon).", "phonopy, phonon density of states from given force constants (8 atoms): 2 s on 4 vCPUs (Intel Xeon).", "phonopy, phonon dispersion from given force constants (8 atoms): 1 s on 4 vCPUs (Intel Xeon).", "Together these used 4.7 vCPU-hours."]}}